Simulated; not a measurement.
{"formula": "AgVO3", "space_group": "P2_1/m", "property": "band gap under pressure", "method": {"name": "r²SCAN, from cells of slightly less and more volume with the shape and atoms relaxed, at 0 K", "program": "dft", "known_error": "In our tests of r²SCAN on nine mostly stiff crystals without moments, the gap's dE/d ln V was on average 1.0 eV from the measured one and its dE/dP 7 meV per GPa, though a soft crystal's error per GPa can be many times that."}, "notes": ["The remaining notes are on the crystal's structure and ground state.", "r²SCAN puts Cu's and Ag's filled d levels too high, so such a compound's gap is typically 0.8 to 1.5 eV too narrow, and can close."], "values": {"gap_slope_with_pressure_meV_per_GPa": -80.5, "gap_slope_with_log_volume_eV": 4.12, "least_direct_gap_slope_with_log_volume_eV": 2.88, "hydrostatic_bulk_modulus_GPa": 51.2}, "structure": {"cell": {"a": 5.648, "b": 3.612, "c": 7.625, "beta": 107.59}, "sites": [["Ag", "2e", 0.1247, 0.25, 0.3479], ["V", "2e", 0.4479, 0.25, 0.8265], ["O", "2e", 0.1611, 0.25, 0.6776], ["O", "2e", 0.5315, 0.25, 0.0999], ["O", "2e", 0.6558, 0.25, 0.7124]], "relaxed_in": "r²SCAN", "starting_structure": "a calculated one from the Open Quantum Materials Database"}, "ground_state": {"method": "r²SCAN", "program": "dft", "energy_above_hull_meV_per_atom": 7, "band_gap_eV": 1.77, "magnetic_order": "none"}, "notes_on_the_results": {"notes": ["With 2% less and more volume (steps of 0.02 in ln V), and the shape and atoms relaxed, the pressure changes by +1.02 and −1.03 GPa, which is a bulk modulus of 51.2 GPa. Each 1% of volume changes a by 0.31%, b by −0.01% and c by 0.45%, and the angles too.", "The r²SCAN gap changes by −82 meV when squeezed and by +82 meV when stretched, so dE/d ln V is 4.12 eV and dE/dP is −80.5 meV per GPa.", "The least direct gap changes by −56 meV when squeezed and by +60 meV when stretched, so its dE/d ln V is 2.88 eV and its dE/dP is −56.2 meV per GPa.", "The remaining notes are on the crystal's structure and ground state.", "The crystal lies 7 meV per atom above another structure of this formula, one from the Materials Project in space group Cm."]}, "run_times": {"this_property": ["r²SCAN relaxation in a fixed cell, 9 runs (10 atoms, 240 k-points): from 8 s (5 steps) to 18 s (6 steps) on 16 vCPUs, summing to 2.1 min.", "r²SCAN single point with band energies, 3 runs (10 atoms, 72 k-points, bands at 60 k-points): 6 to 11 s each on 4 vCPUs, summing to 27 s.", "Together these used 36 vCPU-minutes."]}}